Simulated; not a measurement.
{"formula": "Rb2KGaCl6", "space_group": "P-3m1", "property": "spin–orbit splittings at the band edges", "method": {"name": "r²SCAN with spin–orbit coupling", "program": "dft", "known_error": "In our tests on 11 semiconductors with no atom heavier than tellurium, r²SCAN's split-off energies were typically 5% under the measured ones (in Carrier and Wei, arXiv:cond-mat/0403409), while its gaps are usually too narrow, and its spin splittings have had only one test against measurement (Sakano et al., arXiv:1205.3005)."}, "notes": ["The bands, and so the gap, were made self-consistent with spin–orbit coupling, with no atom moved.", "The crystal has an inversion, which with time reversal keeps every level twofold, so no band's spins are split.", "The remaining notes are on the crystal's structure and ground state.", "The gap of a halide in r²SCAN+rVV10 is typically 25 to 35% too narrow, by our tests."], "caution": "Some of these results are doubtful; see the notes after them.", "structure": {"cell": {"a": 7.034, "c": 7.471}, "sites": [["Rb", "2d", "1/3", "2/3", 0.3474], ["K", "1a", 0, 0, 0], ["Ga", "1b", 0, 0, 0.5], ["Cl", "6i", 0.1595, 0.8405, 0.685]], "relaxed_in": "r²SCAN+rVV10", "starting_structure": "a calculated one from the Alexandria database"}, "values": {"r²SCAN_gap_without_the_coupling_eV": 3.95, "r²SCAN_gap_with_the_coupling_eV": 3.95, "valence_top_at": "Γ", "conduction_bottom_at": "Γ", "valence_spin_splitting_meV": 0, "valence_spin_splitting_coefficient_α_eV_Å": 0, "conduction_spin_splitting_meV": 0, "conduction_spin_splitting_coefficient_α_eV_Å": 0}, "ground_state": {"method": "r²SCAN+rVV10", "program": "dft", "energy_above_hull_meV_per_atom": 54, "magnetic_order": "none"}, "notes_on_the_results": {"notes": ["Without the coupling, the valence edge at Γ has three levels within 133 meV. With it, the second pair of levels there lies 102 meV lower than the first, and the third 170 meV lower. The closest fit to one threefold level has a split-off energy of 82 meV. That doesn't count as a value, since without the coupling another level lies only 147 meV beyond them, and may be among those pairs.", "Without the coupling, the conduction edge isn't a threefold level that lies clear of the other bands, so it gets no split-off energy.", "The remaining notes are on the crystal's structure and ground state.", "Another structure of this formula, one from the Materials Project in space group Fm-3m, lies 9 meV per atom below the crystal."]}, "run_times": {"this_property": ["r²SCAN single point, 2 runs (10 atoms): 8 s (36 k-points) and 8 s (135 k-points) on 4 vCPUs (Intel Xeon).", "r²SCAN single point with band energies, 2 runs (10 atoms, 36 k-points): 7 s (bands at 3 k-points) and 20 s (bands at 39 k-points) on 4 vCPUs (Intel Xeon).", "r²SCAN+SOC single point with band energies (10 atoms, 36 k-points, with a search for the band edges over many further k-points): 8 s on 16 vCPUs (Intel Xeon).", "Together these used 5.0 vCPU-minutes."]}}